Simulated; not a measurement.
{"formula": "KThCl5", "space_group": "C2/c", "property": "Bader charges", "method": {"name": "r²SCAN+rVV10, with Bader's analysis of the density", "program": "our DFT code", "known_error": "In our tests on over 100 crystals, our DFT code's and VASP's mean charges of an element differed by 0.01 e in the median, and by about 0.3 e at most, in perchlorates, where our DFT code's match a calculation with all the electrons."}, "notes": ["A Bader charge is not an oxidation state: in a salt it's usually smaller, and in an alloy it also counts how the atoms share the space.", "Our own script averages the atoms' charges, and gives any maximum of the density on a bond between two like atoms of a non-metal or metalloid to those atoms.", "The values leave out spin–orbit coupling.", "The remaining notes are on the crystal's structure and ground state.", "The gap of a halide in r²SCAN+rVV10 is typically 25 to 35% too narrow, by our tests.", "With spin–orbit coupling a gap in r²SCAN+rVV10 is usually too narrow, so it needn't be nearer the real one than the gap without."], "caution": "The crystal's structure or ground state is in some doubt; see the notes after the results.", "values": {"mean_charges_e": {"K": 0.89, "Th": 2.62, "Cl": -0.7}, "mean_basin_volumes_Å3": {"K": 22.2, "Th": 20.3, "Cl": 35.8}}, "structure": {"cell": {"a": 11.619, "b": 7.928, "c": 10.946, "beta": 113.57}, "sites": [["K", "4e", 0, 0.4852, 0.25], ["Th", "4a", 0, 0, 0], ["Cl", "4e", 0, 0.0699, 0.25], ["Cl", "8f", 0.0976, 0.306, 1.0139], ["Cl", "8f", 0.2218, 0.1378, 0.6283]], "relaxed_in": "r²SCAN+rVV10", "starting_structure": "a calculated one from the Alexandria database"}, "ground_state": {"method": "r²SCAN+rVV10", "program": "our DFT code", "energy_above_hull_meV_per_atom": 117, "magnetic_order": "none"}, "notes_on_the_results": {"notes": ["The basins leave out 4% of the cell, where the density is under 0.001 electrons per bohr³.", "The remaining notes are on the crystal's structure and ground state.", "The crystal's relaxation moved far from the starting structure.", "The crystal lies 117 meV per atom above another structure of this formula, one from our own calculations in space group C2/c too but with its atoms arranged differently."]}, "run_times": {"this_property": ["Our DFT code, r²SCAN+rVV10 single point with Bader charges (14 atoms, 96 k-points): 13 s on 16 vCPUs (Intel Xeon)."]}}